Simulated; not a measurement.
{"formula": "PbHgMn2Cl8", "space_group": "P2/m", "property": "band gap", "method": {"name": "HSE06, without phonons or spin–orbit coupling, but for the values that name the coupling", "program": "dft", "known_error": "In our tests on 44 magnetic insulators of 3d metals, HSE06 missed the measured gap, mostly an edge of absorption, by 0.7 eV on average, and was usually too wide."}, "notes": ["Whether the gap is direct is judged in the zone of the magnetic cell, which is twice as large as the crystal's primitive cell and folds its bands.", "Excitations within a partly filled d shell can absorb light far below this gap.", "That is with the moments along c, and is only an estimate, since a magnet's band edges may be other states in the two methods.", "The remaining notes are on the crystal's structure and ground state.", "r²SCAN+U+rVV10 can choose the wrong magnetic order, or give one to a crystal that really has none."], "structure": {"cell": {"a": 6.049, "b": 7.802, "c": 6.39, "beta": 90.6}, "sites": [["Pb", "1a", 0, 0, 0], ["Hg", "1b", 0, 0.5, 0], ["Mn", "2l", 0.5, 0.2577, 0.5], ["Cl", "2m", 0.277, 0, 0.6361], ["Cl", "2n", 0.2649, 0.5, 0.6473], ["Cl", "4o", 0.2646, 0.2671, 0.1689]], "relaxed_in": "r²SCAN+U+rVV10 (U = 1.7 eV on Mn)", "starting_structure": "a calculated one from the Alexandria database"}, "values": {"band_gap_eV": 3.09, "gap_type": "indirect", "least_direct_gap_eV": 3.35, "band_gap_with_spin_orbit_eV": 3.08, "sizes_of_the_largest_moments_within_atomic_spheres_μB": {"Mn": 4.51}}, "ground_state": {"method": "r²SCAN+U+rVV10", "program": "dft", "energy_above_hull_meV_per_atom": 56, "band_gap_eV": 2.37, "band_gap_with_spin_orbit_eV": 2.36, "magnetic_order": "antiferromagnetic"}, "notes_on_the_results": {"notes": ["The gap with spin–orbit coupling is HSE06's, less the 0.01 eV that the coupling takes from the gap in r²SCAN+U+rVV10 on this structure."]}, "run_times": {"this_property": ["HSE06 single point with band energies (24 atoms, 18 k-points, bands at 8 k-points, spin-polarised): 27 s on 32 vCPUs (AMD EPYC)."]}}